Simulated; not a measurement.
{"formula": "La2TaIr3Si4", "space_group": "P-4m2", "property": "optical response and colour of a metal", "method": {"name": "r²SCAN", "program": "dft", "known_error": "In our tests on 21 metals, its reflectance near 633 nm missed the measured one by 4 percentage points in the median, but by 19 to 28 in copper, TiN and AuAl₂, and in an earlier test by 38 in VN."}, "notes": ["The spectrum is that of independent particles, without local fields or spin–orbit coupling. The free electrons' damping isn't calculated, but taken as 0.1 eV. The transitions between bands are smeared by 0.1 eV, and their lifetimes, which would smooth peaks and dips, are left out.", "A reflectance is a flat surface's at normal incidence, and the colour is that of its mirror reflection in daylight. They and ε are means over polarisations. The film is free-standing and has that mean ε, and the sunlight is AM1.5G. The sphere is far smaller than the wavelength, and a value for a range is a mean over photon energy. The dip is the lowest clear local minimum from 390 to 750 nm, and its place is only rough.", "r²SCAN misplaces the f levels of La, so the transitions from or to them are unreliable.", "The lowest plasmon is taken as the first energy at which ε₁ rises through zero with an ε₂ under 2, or under 5 if that zero is sharp. The strongest peak of energy loss can lie far higher. Over 8 eV ε₁ often grazes zero, so the plasmon can be many eV wide, and another zero could have counted. Its energy hasn't been tested against measurement."], "structure": {"cell": {"a": 4.179, "c": 10.476}, "sites": [["La", "2g", 0, 0.5, 0.2607], ["Ta", "1a", 0, 0, 0], ["Ir", "1b", 0.5, 0.5, 0], ["Ir", "2g", 0, 0.5, 0.6186], ["Si", "1c", 0.5, 0.5, 0.5], ["Si", "1d", 0, 0, 0.5], ["Si", "2g", 0, 0.5, 0.8552]], "relaxed_in": "r²SCAN", "starting_structure": "a calculated one from the Alexandria database"}, "values": {"unscreened_plasma_energy_of_free_electrons_eV": 3.46, "least_unscreened_plasma_energy_over_polarisations_eV": 2.32, "polarisation_of_plasmon_and_onset": "across c", "lowest_plasmon_eV": 16.23, "interband_onset_eV": null, "reflectance_percent": {"450 nm": 46, "550 nm": 46, "633 nm": 49, "650 nm": 50}, "permittivity_at_633_nm": {"ε1": 1.1, "ε2": 17}, "dip_in_reflectance": {"wavelength_nm": 510, "reflectance_percent": 42}, "interband_ε2": {"0.5 eV": 58, "0.75 eV": 44, "1 eV": 23, "1.25 eV": 21, "1.5 eV": 22, "2 eV": 16, "3 eV": 13, "5 eV": 9.7}, "colour_CIELAB": {"L*": 74, "a*": 4, "b*": 1, "C*": 4}, "sunlight_absorbed_by_an_opaque_piece_percent": 46, "daylight_through_a_10_nm_film_percent": 30, "width_of_hyperbolic_range_eV": 0.0, "absorption_of_a_small_sphere_in_water_um2_per_um3": {"400 to 700 nm": 16, "700 to 1350 nm": 6.2}, "mean_interband_ε2_from_800_to_2500_nm": 31}, "ground_state": {"method": "r²SCAN", "program": "dft", "energy_above_hull_meV_per_atom": 106, "magnetic_order": "none"}, "notes_on_the_results": {"notes": ["The free electrons' plasma energy is 3.46 eV (3.9 across c and 2.3 along c). The plasmon is given for light polarised across c, where the crystal conducts best. That polarisation's ε₁ first rises through zero at 1.88 eV, but with an ε₂ of 15 that is too damped to count as a plasmon. The lowest zero that is sharp, or has little loss, is the plasmon at 16.23 eV.", "For light polarised across c, the ε₂ of the transitions between bands is already over 1 at 0.3 eV, the lowest energy that is looked at, so no onset is given. A clear window, in which it stays under 1 just above the plasmon, is looked for only where the plasmon lies under 5 eV.", "At 633 nm, depending on the polarisation, it reflects 47% across c and 53% along c, a contrast of 7 points by the unrounded values.", "The absorption of a small sphere of it in water has no strong, clear peak between 0.5 and 5 eV, but rises to 41 μm² per μm³ by 5 eV. The sphere's plasmon needs ε₁ near −3.5 and a small ε₂.", "From 0.93 eV to 1.88 eV, ε₁ is negative for one polarisation and positive for another, and that is the widest of several such stretches. But to count as hyperbolic it has to be larger in size than ε₂ in both, and no such range is 0.05 eV wide. Within that stretch it comes nearest at 1.14 eV, where ε is −7.2 + 20i across c and 8.4 + 25i along c."]}, "run_times": {"this_property": ["r²SCAN single point with independent-particle optics (10 atoms, 384 k-points, 192-point k-mesh for the optics, 151 bands, k·p interpolation between the k-points): 49 s on 4 vCPUs (AMD EPYC)."]}}